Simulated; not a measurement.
{"material": "GaN with Sc on 12.5% of the cation sites, stress-free", "wanted": "its permittivity, stiffness and piezoelectric constants", "series": ["GaN with n Sc on cation sites, in a cell of 48 formula units, stress-free: the number n changes"], "method": "Plane-wave PAW DFT in our DFT code, at 0 K, in a neutral periodic cell of 48 formula units, Ga42Sc6N48, with a smooth cutoff centred at 570 eV (510 in HSE06). Structures were searched with the learned potential PET-MAD, and relaxed on the forces of r²SCAN+rVV10. The cations are in one fixed quasi-random arrangement. The cell's a and c are relaxed, and it keeps its hexagonal shape. Values in r²SCAN, PBEsol, LDA and HSE06 are each relaxed again in that functional, on its own lattice. Gaps are between the last filled and the first empty level on four k-points that include Γ, after a search for lower electronic states. Optical permittivities and Born charges are by perturbation theory, on k-points that our DFT code refines. The ions' harmonic response, the stiffness and the Berry phases are by finite differences on a shifted 2×2×2 k-mesh, and in HSE06 on those four points.", "definitions": "Permittivities are relative and at fixed strain, stiffnesses are at fixed field, and piezoelectric constants are the proper ones. All are those of one domain, with no part from moving walls, hopping defects or a change of phase. Axis 3 is c, from a cation to the anion that it bonds along c, and the tensors are averaged about it. d33f = e33/C33 and e31f = e31 − e33·C13/C33 are a clamped film's, kt² = e33²/(e33² + ε₀·ε33·C33), and the sound speed is the longitudinal one at open circuit. The effective polar frequency is that at which one vibration with all the Born charges' strength would give the ions' part of the permittivity. The shifts are means along axis 3, for a field or a strain along it, and linearity is tested only there. Coordinations are Hoppe's effective ones.", "known_errors": ["Mean errors of r²SCAN+rVV10 against measurements at room temperature, with marks that were set beforehand: undoped wurtzites' stiffness, 5% on 15 values (mark 10%); undoped wurtzites' piezoelectric constants, 17% on 6 values (mark 20%); undoped wurtzites' static permittivity, 8% on 5 values (mark 15%); d33 in wurtzite alloys other than AlScN, 57% on 4 values (mark 30%), which misses; their gain in d33, 37% on 6 changes with doping (mark 50%); wurtzites' optical permittivity, 12% on 11 values (mark 10%) and 37% on 5 changes with doping (mark 50%), which misses.", "For GaN alone, the sizes were off by these amounts: static permittivity +0 to +1% (2 values); stiffness −2 to +5% (5 values); optical permittivity +1% (1 value).", "Most alloys' measured values are films' or resonators', and laboratories differ by up to about half, so that error may not all be the method's. Strained films, GaN's piezoelectric constants and hosts other than AlN, GaN and ZnO weren't checked against measurements.", "Against denser k-meshes, in three alloys, the semilocal permittivities, stiffnesses and e33 moved by 0.2% at most, and the shears' e by under 2%.", "In 8 polar cells VASP, along our DFT code's patterns of shifts, differed on average by 12.6% in the ions' part of ε33, 1.2% in e33 and 0.3% in C33.", "In 12 nitride alloys, the standard deviation between two or three quasi-random arrangements was 0 to 8% in e33, 1 to 12% in d33f and 0 to 5% in ε33."], "phases": {"wurtzite": {"static_permittivity_33": {"r²SCAN+rVV10": 11.38, "r²SCAN": 11.47, "PBEsol": 12.04, "LDA": 11.6, "HSE06": 11.09}, "static_permittivity_11": {"r²SCAN+rVV10": 9.98, "r²SCAN": 10.05, "PBEsol": 10.56, "LDA": 10.2, "HSE06": 9.68}, "optical_permittivity_33": {"r²SCAN+rVV10": 5.7, "r²SCAN": 5.69, "PBEsol": 6.2, "LDA": 6.04, "HSE06": 5.35}, "optical_permittivity_11": {"r²SCAN+rVV10": 5.54, "r²SCAN": 5.53, "PBEsol": 6.01, "LDA": 5.86, "HSE06": 5.21}, "e33_C_per_m2": {"r²SCAN+rVV10": 1.08, "r²SCAN": 1.01, "PBEsol": 1.04, "LDA": 1.11, "HSE06": 1.05}, "e31_C_per_m2": {"r²SCAN+rVV10": -0.48, "r²SCAN": -0.45, "PBEsol": -0.47, "LDA": -0.51, "HSE06": -0.46}, "e15_C_per_m2": {"r²SCAN+rVV10": -0.3, "r²SCAN": -0.27, "PBEsol": -0.28, "LDA": -0.31, "HSE06": -0.28}, "d33_pm_per_V": {"r²SCAN+rVV10": 4.7, "r²SCAN": 4.4, "PBEsol": 4.8, "LDA": 4.9, "HSE06": 4.5}, "d31_pm_per_V": {"r²SCAN+rVV10": -2.2, "r²SCAN": -2.0, "PBEsol": -2.2, "LDA": -2.3, "HSE06": -2.0}, "d15_pm_per_V": {"r²SCAN+rVV10": -3.4, "r²SCAN": -3.1, "PBEsol": -3.5, "LDA": -3.6, "HSE06": -3.1}, "d33f_pm_per_V": {"r²SCAN+rVV10": 3.27, "r²SCAN": 3.08, "PBEsol": 3.31, "LDA": 3.33, "HSE06": 3.17}, "e31f_C_per_m2": {"r²SCAN+rVV10": -0.85, "r²SCAN": -0.78, "PBEsol": -0.82, "LDA": -0.89, "HSE06": -0.81}, "thickness_coupling_kt2_percent": {"r²SCAN+rVV10": 3.4, "r²SCAN": 3.0, "PBEsol": 3.1, "LDA": 3.5, "HSE06": 3.3}, "C33_GPa": {"r²SCAN+rVV10": 332, "r²SCAN": 329, "PBEsol": 314, "LDA": 334, "HSE06": 333}, "C11_GPa": {"r²SCAN+rVV10": 328, "r²SCAN": 326, "PBEsol": 310, "LDA": 330, "HSE06": 333}, "C12_GPa": {"r²SCAN+rVV10": 139, "r²SCAN": 134, "PBEsol": 131, "LDA": 141, "HSE06": 135}, "C13_GPa": {"r²SCAN+rVV10": 113, "r²SCAN": 109, "PBEsol": 107, "LDA": 116, "HSE06": 110}, "C44_GPa": {"r²SCAN+rVV10": 87, "r²SCAN": 88, "PBEsol": 82, "LDA": 86, "HSE06": 91}, "sound_speed_along_c_km_per_s": {"r²SCAN+rVV10": 7.73, "r²SCAN": 7.71, "PBEsol": 7.53, "LDA": 7.67, "HSE06": 7.76}, "gap_eV": {"r²SCAN+rVV10": 2.63, "r²SCAN": 2.62, "PBEsol": 2.17, "LDA": 2.4, "HSE06": 3.44}, "lattice_constants_A": {"r²SCAN+rVV10": [3.22, 5.194], "r²SCAN": [3.226, 5.205], "PBEsol": [3.223, 5.202], "LDA": [3.193, 5.156], "HSE06": [3.227, 5.198]}, "what_explains_them_in_r²SCAN+rVV10": {"c_over_a": 1.613, "mean_u": 0.3792, "least_and_most_buckling_of_a_column_A": [0.57, 0.66], "volume_per_cation_site_A3": 23.31, "density_g_per_cm3": 5.743, "by_element": {"Ga": {"coordination": 4.0, "bond_A": 1.95, "bader_charge_e": 1.66, "born_charge_11_33_e": [2.66, 2.78], "shift_against_N_pm_per_MV_per_cm": 0.24, "shift_against_N_pm_per_percent_of_strain": 0.8}, "Sc": {"coordination": 4.0, "bond_A": 2.065, "bader_charge_e": 1.9, "born_charge_11_33_e": [3.0, 3.26], "shift_against_N_pm_per_MV_per_cm": 0.35, "shift_against_N_pm_per_percent_of_strain": 2.37}, "N": {"coordination": 4.0, "bond_A": 1.961, "bader_charge_e": -1.69, "born_charge_11_33_e": [-2.7, -2.84]}}, "effective_polar_frequency_11_33_per_cm": [550, 512], "ions'_part_of_the_permittivity_33": {"linear": 5.68, "between fields of ±1 MV/cm": 5.68}, "with_the_ions_clamped": {"e33_C_per_m2": -0.89, "C33_GPa": 421}, "ions'_part_of_e33_C_per_m2": {"linear": 1.98, "between strains of ±0.5%": 1.98}}}}, "changes": {"from": "GaN, stress-free", "the wurtzite phase's static permittivity along c": {"r²SCAN+rVV10": 0.84, "r²SCAN": 0.84, "PBEsol": 0.85, "LDA": 0.9, "HSE06": 0.81, "methods_agree_on_the_sign": "yes"}, "the wurtzite phase's e33, in C/m²": {"r²SCAN+rVV10": 0.29, "r²SCAN": 0.28, "PBEsol": 0.29, "LDA": 0.3, "HSE06": 0.28, "methods_agree_on_the_sign": "yes"}, "the wurtzite phase's d33 with its plane clamped, in pm/V": {"r²SCAN+rVV10": 1.31, "r²SCAN": 1.26, "PBEsol": 1.35, "LDA": 1.35, "HSE06": 1.25, "methods_agree_on_the_sign": "yes"}, "the wurtzite phase's thickness coupling kt², in %": {"r²SCAN+rVV10": 1.8, "r²SCAN": 1.6, "PBEsol": 1.6, "LDA": 1.8, "HSE06": 1.7, "methods_agree_on_the_sign": "yes"}, "the wurtzite phase's C33, in GPa": {"r²SCAN+rVV10": -72, "r²SCAN": -70, "PBEsol": -68, "LDA": -75, "HSE06": -68, "methods_agree_on_the_sign": "yes"}}, "r²SCAN+rVV10_structure_of_the_wurtzite_phase": {"cell_A": [[9.659, 0.0, 0.0], [0.0, 11.153, 0.0], [0.0, 0.0, 10.388]], "fractional_positions": {"Ga": "0.9997 0.0006 0.0003; 0.1656 0.2497 0.9995; 0.0010 0.1637 0.2504; 0.1636 0.4157 0.2486; 0.9964 0.9998 0.5007; 0.1622 0.2502 0.5004; 0.9990 0.1668 0.7503; 0.1646 0.4142 0.7514; 0.0023 0.5019 0.9980; 0.1656 0.7503 0.0025; 0.0035 0.6690 0.2504; 0.1643 0.9170 0.2485; 0.9969 0.4995 0.5035; 0.1600 0.7534 0.4990; 0.9981 0.6676 0.7499; 0.1623 0.9189 0.7528; 0.3326 0.0003 0.0013; 0.5000 0.2481 0.0022; 0.3311 0.1699 0.2488; 0.5021 0.4118 0.2507; 0.5038 0.2463 0.4984; 0.3316 0.1633 0.7517; 0.3328 0.4994 0.0076; 0.4976 0.7518 0.0001; 0.3310 0.6719 0.2508; 0.4996 0.9191 0.2487; 0.5057 0.7533 0.5015; 0.5027 0.9195 0.7521; 0.6674 0.9995 0.0003; 0.8334 0.2465 0.9987; 0.6669 0.1619 0.2499; 0.6712 0.9988 0.5004; 0.8331 0.2490 0.5024; 0.6683 0.1630 0.7503; 0.8362 0.4168 0.7522; 0.6652 0.4991 0.9986; 0.8367 0.7521 0.9992; 0.8363 0.9185 0.2500; 0.6723 0.5004 0.5044; 0.8343 0.7502 0.5021; 0.6714 0.6703 0.7519; 0.8348 0.9172 0.7505", "Sc": "0.3328 0.0006 0.4961; 0.5006 0.4120 0.7472; 0.3309 0.4989 0.4861; 0.3305 0.6693 0.7468; 0.8361 0.4128 0.2470; 0.6657 0.6699 0.2459", "N": "0.0011 0.0005 0.1878; 0.1644 0.2503 0.1874; 0.9980 0.1649 0.4395; 0.1516 0.4115 0.4349; 0.9985 0.0023 0.6894; 0.1655 0.2482 0.6897; 0.0006 0.1661 0.9380; 0.1678 0.4162 0.9406; 0.0085 0.5066 0.1841; 0.1665 0.7521 0.1898; 0.9982 0.6646 0.4393; 0.1552 0.9154 0.4350; 0.0009 0.5002 0.6922; 0.1548 0.7572 0.6860; 0.0007 0.6675 0.9376; 0.1659 0.9166 0.9415; 0.3316 0.0026 0.1920; 0.5006 0.2464 0.1899; 0.3316 0.1776 0.4356; 0.5137 0.4113 0.4401; 0.3315 0.9973 0.6963; 0.5004 0.2359 0.6856; 0.3327 0.1667 0.9406; 0.4974 0.4153 0.9472; 0.3337 0.4998 0.2001; 0.4896 0.7570 0.1861; 0.3331 0.6804 0.4405; 0.5111 0.9153 0.4356; 0.3250 0.4954 0.6841; 0.5099 0.7558 0.6890; 0.3320 0.6651 0.9473; 0.4999 0.9181 0.9404; 0.6673 0.9974 0.1880; 0.8336 0.2373 0.1854; 0.6697 0.1637 0.4384; 0.8339 0.4151 0.4469; 0.6697 0.9990 0.6891; 0.8326 0.2502 0.6913; 0.6659 0.1657 0.9386; 0.8344 0.4156 0.9423; 0.6600 0.4957 0.1845; 0.8442 0.7556 0.1858; 0.6687 0.6655 0.4456; 0.8341 0.9153 0.4388; 0.6760 0.5054 0.6922; 0.8353 0.7522 0.6904; 0.6672 0.6682 0.9428; 0.8338 0.9179 0.9385"}}, "run_times": ["one phase's search with PET-MAD, and its r²SCAN+rVV10 relaxations in our DFT code (96 atoms): 134 s on 4 vCPUs (AMD EPYC).", "one phase's search with PET-MAD, and its r²SCAN+rVV10 relaxations in our DFT code (96 atoms): 143 s on 8 vCPUs (AMD EPYC).", "r²SCAN+rVV10 relaxations and responses to fields and strains, for 1 phase, in our DFT code (96 atoms): 117 s on one H200.", "the phases relaxed again in r²SCAN, in our DFT code, with steps from PET-MAD (96 atoms): 70 s on 4 vCPUs (AMD EPYC).", "r²SCAN relaxations and responses to fields and strains, for 1 phase, in our DFT code (96 atoms): 80 s on one H200.", "the phases relaxed again in PBEsol, in our DFT code, with steps from PET-MAD (96 atoms): 40 s on 4 vCPUs (AMD EPYC).", "PBEsol relaxations and responses to fields and strains, for 1 phase, in our DFT code (96 atoms): 63 s on one H200.", "the phases relaxed again in LDA, in our DFT code, with steps from PET-MAD (96 atoms): 50 s on 4 vCPUs (AMD EPYC).", "LDA relaxations and responses to fields and strains, for 1 phase, in our DFT code (96 atoms): 59 s on one H100.", "HSE06 relaxations and responses to fields and strains, for 1 phase, in our DFT code (96 atoms): 206 s on one H100."]}